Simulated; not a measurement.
{"formula": "LaPt4Zn6", "space_group": "P-6m2", "property": "plasma frequency and Fermi velocity", "method": {"name": "r²SCAN", "program": "The DFT code and BoltzTraP2 26.3.1", "known_error": "In our tests on 28 metals, its plasma frequencies missed the measured ones by 13% in the median and were mostly too high, most of all in the magnets Fe and FeSn, at 1.7 and 2.6 times the measured."}, "notes": ["BoltzTraP2 interpolated the bands from 252 irreducible k-points. The sums over the Fermi surface are at 300 K, without spin–orbit coupling. The plasma frequency is Drude's, unscreened. All electrons are taken to have one mean free path λ, which isn't calculated. Correlations that make electrons heavier are left out."], "structure": {"cell": {"a": 7.284, "c": 4.051}, "sites": [["La", "1a", 0, 0, 0], ["Pt", "1c", "1/3", "2/3", 0], ["Pt", "3k", 0.7997, 0.2003, 0.5], ["Zn", "3j", 0.5355, 0.4645, 0], ["Zn", "3k", 0.2039, 0.7961, 0.5]], "relaxed_in": "r²SCAN", "starting_structure": "a calculated one from the Alexandria database"}, "values": {"plasma_frequency_eV": 3.97, "rms_fermi_velocity_1e5_m_per_s": 6.07, "resistivity_times_mean_free_path_1e-16_ohm_m2": 19.7, "lowest_plasma_frequency_eV": 2.94, "highest_plasma_frequency_eV": 5.48, "resistivity_times_mean_free_path_along_best_axis_1e-16_ohm_m2": 10.7, "resistivity_times_mean_free_path_along_worst_axis_1e-16_ohm_m2": 34.0}, "ground_state": {"method": "r²SCAN", "program": "dft", "energy_above_hull_meV_per_atom": 24, "magnetic_order": "none"}, "notes_on_the_results": {"notes": ["The plasma frequency is 2.94 eV in the ab plane and 5.48 along c, with a root mean square of 3.97. On their own k-mesh, these sums have 0.28 states per eV and atom at the Fermi level.", "The resistivity times λ is 34.0 × 10⁻¹⁶ Ω m² in the ab plane and 10.7 along c, with a harmonic mean of 19.7."]}, "run_times": {"this_property": ["r²SCAN single point with band energies (11 atoms, 360 k-points, bands at 56 k-points): 24 s on 4 vCPUs (AMD EPYC).", "r²SCAN single point with band energies, 4 runs (11 atoms, 360 k-points): from 13 s (bands at 108 k-points) to 31 s (bands at 320 k-points) on 16 vCPUs (AMD EPYC), summing to 92 s.", "BoltzTraP2, band interpolation and Boltzmann transport, 3 runs (11 atoms, 8 bands): from 5 s (56 irreducible k-points) to 9 s (252 irreducible k-points) on 4 vCPUs (AMD EPYC), summing to 20 s.", "Together these used 27 vCPU-minutes."]}}